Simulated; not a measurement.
{"formula": "SrPtSn", "space_group": "P-62m", "property": "relaxed structure and formation energy", "method": {"name": "r²SCAN", "program": "our DFT code", "known_error": "On alloys and other crystals with few anions or none in our tests, it missed measured formation enthalpies by 0.05 eV per atom and volumes by 1.5% on average. Its competing phases and elements may have used any of our builds. Put on one zero, their energies agreed within 0.13 meV per atom in nine of ten, but about one magnetic run in fifty ended in another state."}, "notes": ["A learned potential took the relaxation's first steps, and DFT finished it. No distortion of lower symmetry was looked for, except any that an order of spins or orbitals brings, so the crystal may be unstable against one.", "The values with spin–orbit coupling rest on a further run, with no atom moved. All the others leave it out. In our tests on six compounds, our DFT code and VASP differed by 0.01 eV per atom on average in the coupling's effect on the formation energy.", "The hull is built from a list of measured and predicted phases of these elements, in the same method. Most of those were relaxed by a learned potential and then loosely by DFT, which in a few left the potential's cell as it was.", "In our tests the cohesive energies of 22 transition metals missed by 0.4 eV per atom on average, and a compound carries its elements' errors in proportion.", "The states at the Fermi level are averaged over about 0.1 eV.", "A label such as Pt1 counts that element's sites, in the structure's order.", "The formation energy is relative to fcc Sr (ferromagnetic in r²SCAN, unlike the real metal; the moments lower that metal by about 8 meV per Sr atom), fcc Pt and grey Sn.", "r²SCAN puts grey tin, the reference for Sn, about 0.1 eV per atom too far below white tin, the metal (against the real difference in Mehl et al., arXiv:2010.07168). So a metal's formation energy can be about 0.1 eV too high for each Sn atom, as our fit to measured intermetallics also finds, with a wide scatter. That changes its energy above the hull only where elemental Sn is a competing phase."], "values": {"formation_energy_eV_per_atom": -0.882, "energy_above_hull_meV_per_atom": 52, "cohesive_energy_eV_per_atom": 4.46, "band_gap_eV": 0.0, "states_at_fermi_level_per_eV_per_atom": 0.41, "unenhanced_sommerfeld_coefficient_mJ_per_K2_per_mol_of_atoms": 0.98, "density_g_per_cm3": 9.21, "volume_Å3_per_atom": 24.12, "magnetic_order": "none", "formation_energy_with_spin_orbit_eV_per_atom": -0.852, "band_gap_with_spin_orbit_eV": 0.0, "states_at_fermi_level_with_spin_orbit_per_eV_per_atom": 0.44, "dimensions_of_bonding": 3, "is_polar": false, "nearest_neighbours_Å": {"Pt–Sn": 2.87, "Sr–Pt": 3.15}, "neighbours": {"Sr": "5 Pt (4 at 3.15 and 1 at 3.16 Å) and 6 Sn (2 at 3.36 and 4 at 3.50 Å)", "Pt1": "6 Sn at 2.87 Å and 3 Sr at 3.16 Å", "Pt2": "3 Sn at 2.92 Å and 6 Sr at 3.15 Å", "Sn": "4 Pt (2 at 2.87 and 2 at 2.92 Å), 2 Sn at 3.24 Å and 6 Sr (2 at 3.36 and 4 at 3.50 Å)"}, "shortest_distances_of_other_pairs_Å": {"Sr–Sr": 3.96}, "lowest_mixture_of_other_formulas": [{"formula": "Sr3Pt2Sn2", "space_group": "Pbcm", "share_of_atoms": 0.583, "formation_energy_eV_per_atom": -0.925, "structure_is_from": "Alexandria"}, {"formula": "SrPt2Sn2", "space_group": "P2_1/m", "share_of_atoms": 0.417, "formation_energy_eV_per_atom": -0.862, "structure_is_from": "OQMD"}], "energy_above_that_mixture_meV_per_atom": 17}, "measured": ["Measured on SrSnPt (Pnma): volume 23.97 Å³/atom (diffraction)."], "structure": {"cell": {"a": 7.6, "c": 4.339}, "sites": [["Sr", "3f", 0.4153, 0, 0], ["Pt", "1a", 0, 0, 0], ["Pt", "2d", "1/3", "2/3", 0.5], ["Sn", "3g", 0.7536, 0, 0.5]], "relaxed_in": "r²SCAN", "before_relaxation": {"source": "a calculated one from the Alexandria database", "space_group": "P-62m", "cell": {"a": 7.633, "c": 4.394}, "sites": [["Sr", "3f", 0.4136, 0, 0], ["Pt", "1a", 0, 0, 0], ["Pt", "2d", "1/3", "2/3", 0.5], ["Sn", "3g", 0.7537, 0, 0.5]]}}, "notes_on_the_results": {"notes": ["The crystal lies 52 meV per atom above another structure of this formula, a measured one (COD 1535520) in space group Pnma. That structure has a formation energy of −0.934 eV per atom and 24.4 Å³ per atom, and is listed with 12 atoms in its primitive cell. On its own mesh of k-points, that structure's gap is zero in r²SCAN.", "No lower state came from starting with parallel spins."]}, "run_times": {"relaxation_and_ground_state": ["The learned potential PET-MAD, first guess at the structure, which DFT may not use (9 atoms): 26 s on 4 vCPUs (Intel Xeon).", "Our DFT code, r²SCAN single point, 5 runs (9 atoms): from 9 s (200 k-points, light settings) to 41 s (200 k-points, spin-polarised, light settings) on 4 vCPUs (Intel Xeon), summing to 1.9 min.", "Our DFT code, r²SCAN relaxation (9 atoms, 225 k-points, 4 steps): 47 s on 4 vCPUs (Intel Xeon).", "Our DFT code, r²SCAN single point with band energies (9 atoms, 243 k-points, bands at 116 k-points): 14 s on 16 vCPUs (Intel Xeon).", "Our DFT code, r²SCAN single point with density of states (9 atoms, 112 k-points, 896-point k-mesh for the density of states): 24 s on 4 vCPUs (Intel Xeon).", "Our DFT code, r²SCAN+SOC single point with density of states (9 atoms, 112 k-points, 896-point k-mesh for the density of states): 23 s on 16 vCPUs (Intel Xeon).", "Together these used 24 vCPU-minutes."]}}